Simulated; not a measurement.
{"material": "amorphous Sc₀.₇Sr₀.₃O₁.₃₅ on GaN", "family": "amorphous insulators on GaN and silicon carbide", "design": {"channel": "GaN", "host": "Sc", "guest": "Sr", "share": 0.3, "nitrogen": 0}, "what": "one periodic stack of amorphous Sc₀.₇Sr₀.₃O₁.₃₅ and GaN(0001), with two interfaces", "formula": "Ga120Sc32Sr14H18N120O71", "method": "Quenched from the melt with the learned potential PET-MAD, and partly relaxed in r²SCAN with the channel's inner planes held. The barriers use this stack's line-up, HSE06 edges for the channel, and dielectric-dependent PBE0 edges for the vibrating glass. The channel is two mirrored halves, whose backs are capped with hydrogen and face each other across a gap.", "check_against_measurements": {"summary": "Barriers for holes were compared with 18 photoemission values from three groups, mostly of simple oxides on GaN. A change of insulator within one group's values was 0.63 eV off, against 1.03 eV for predicting no change, but among the metal oxides alone it was hardly better than predicting no change. Barriers for electrons failed the same check (1.6 eV off, no better than no change), and oxynitrides, the interface's own dipole and the other properties are unchecked.", "properties": {"barrier for holes": {"bar": "missed, with an error in a change of 0.63 eV, where 0.5 was allowed and predicting no change gives 1.03", "least_change_taken_as_resolved": "0.65 eV"}}, "failed": {"barrier for electrons": "an error in a change of 1.63 eV, against a bar of 0.50 and 1.60 for predicting no change"}}, "known_limit": "Against 12 measured cases on GaN and SiC, ten of this method's conduction edges were within about 0.8 eV, as often high as low. MgO's was about 3 eV too low, and that of an oxide of Al and Ti 1.5 eV too high. So a change in the barrier for electrons between insulators was no better than predicting none.", "caveats": ["By our own rule, a cell is partly crystallised if its cations' strongest Bragg peak is over half a perfect crystal's. Glassy ones have 0.15 to 0.4 of it, and some lie between.", "The hybrid's gaps of these glasses can miss those of real films by about 2 eV either way. Silica's is 9.9 eV against a measured 8.9 (Afanas'ev and Stesmans, 2000), and MgO's barriers on GaN are 2.3 eV for holes and 0.1 for electrons, against a measured 1.2 and 2.8 (Supardan and colleagues, 2019)."], "quench_ps": 13.8, "partly_crystallised": false, "strongest_bragg_peak_of_the_cations": 0.401, "barriers_ev": {"electrons": 2.099, "holes": 0.267}, "r2scan_gap_at_one_k_point_ev": 1.605, "largest_force_left_ev_angstrom": 0.5, "structure_from_learned_potential": {"lattice_angstrom": [[9.567, 5.524, 0.0], [-9.567, 5.524, 0.0], [0.0, 0.0, 49.767]], "sites_fractional": [["Ga", 0.0003, 0.5004, 0.565], ["Ga", 0.165, 0.8338, 0.5642], ["Ga", 0.9962, 0.9971, 0.5653], ["Ga", 0.1664, 0.3337, 0.5565], ["Ga", 0.3317, 0.67, 0.5644], ["Ga", 0.3335, 0.1669, 0.5647], ["Ga", 0.501, 0.5014, 0.5639], ["Ga", 0.666, 0.8333, 0.5638], ["Ga", 0.4978, 0.0005, 0.5633], ["Ga", 0.6666, 0.3357, 0.5632], ["Ga", 0.8306, 0.6666, 0.5665], ["Ga", 0.8336, 0.1672, 0.564], ["N", 0.1646, 0.667, 0.551], ["N", 0.3311, 0.0004, 0.5509], ["N", 0.1649, 0.1647, 0.5516], ["N", 0.3336, 0.5026, 0.5513], ["N", 0.4997, 0.8341, 0.5508], ["N", 0.4979, 0.3334, 0.5507], ["N", 0.6667, 0.6673, 0.551], ["N", 0.8328, 0.001, 0.5512], ["N", 0.6673, 0.1676, 0.5511], ["N", 0.8349, 0.5027, 0.552], ["N", 0.9973, 0.8321, 0.5516], ["N", 0.9988, 0.3335, 0.5505], ["Ga", 0.1664, 0.6669, 0.5119], ["Ga", 0.3329, 0.9996, 0.5117], ["Ga", 0.1664, 0.1639, 0.5112], ["Ga", 0.3357, 0.5027, 0.511], ["Ga", 0.5004, 0.8337, 0.5117], ["Ga", 0.4997, 0.3332, 0.5116], ["Ga", 0.6678, 0.6672, 0.5119], ["Ga", 0.8333, 0.9999, 0.5119], ["Ga", 0.6665, 0.1666, 0.5117], ["Ga", 0.8338, 0.5013, 0.5123], ["Ga", 0.9992, 0.8324, 0.5123], ["Ga", 0.9978, 0.3335, 0.5108], ["N", 0.0, 0.5, 0.4987], ["N", 0.1667, 0.8333, 0.4987], ["N", 0.0, 0.0, 0.4987], ["N", 0.1667, 0.3333, 0.4987], ["N", 0.3333, 0.6667, 0.4987], ["N", 0.3333, 0.1667, 0.4987], ["N", 0.5, 0.5, 0.4987], ["N", 0.6667, 0.8333, 0.4987], ["N", 0.5, 0.0, 0.4987], ["N", 0.6667, 0.3333, 0.4987], ["N", 0.8333, 0.6667, 0.4987], ["N", 0.8333, 0.1667, 0.4987], ["Ga", 0.0, 0.5, 0.4594], ["Ga", 0.1667, 0.8333, 0.4594], ["Ga", 0.0, 0.0, 0.4594], ["Ga", 0.1667, 0.3333, 0.4594], ["Ga", 0.3333, 0.6667, 0.4594], ["Ga", 0.3333, 0.1667, 0.4594], ["Ga", 0.5, 0.5, 0.4594], ["Ga", 0.6667, 0.8333, 0.4594], ["Ga", 0.5, 0.0, 0.4594], ["Ga", 0.6667, 0.3333, 0.4594], ["Ga", 0.8333, 0.6667, 0.4594], ["Ga", 0.8333, 0.1667, 0.4594], ["N", 0.1667, 0.6667, 0.4465], ["N", 0.3333, 1.0, 0.4465], ["N", 0.1667, 0.1667, 0.4465], ["N", 0.3333, 0.5, 0.4465], ["N", 0.5, 0.8333, 0.4465], ["N", 0.5, 0.3333, 0.4465], ["N", 0.6667, 0.6667, 0.4465], ["N", 0.8333, 1.0, 0.4465], ["N", 0.6667, 0.1667, 0.4465], ["N", 0.8333, 0.5, 0.4465], ["N", 0.0, 0.8333, 0.4465], ["N", 1.0, 0.3333, 0.4465], ["Ga", 0.1667, 0.6667, 0.4072], ["Ga", 0.3333, 1.0, 0.4072], ["Ga", 0.1667, 0.1667, 0.4072], ["Ga", 0.3333, 0.5, 0.4072], ["Ga", 0.5, 0.8333, 0.4072], ["Ga", 0.5, 0.3333, 0.4072], ["Ga", 0.6667, 0.6667, 0.4072], ["Ga", 0.8333, 1.0, 0.4072], ["Ga", 0.6667, 0.1667, 0.4072], ["Ga", 0.8333, 0.5, 0.4072], ["Ga", 0.0, 0.8333, 0.4072], ["Ga", 1.0, 0.3333, 0.4072], ["N", 0.0, 0.5, 0.3944], ["N", 0.1667, 0.8333, 0.3944], ["N", 0.0, 0.0, 0.3944], ["N", 0.1667, 0.3333, 0.3944], ["N", 0.3333, 0.6667, 0.3944], ["N", 0.3333, 0.1667, 0.3944], ["N", 0.5, 0.5, 0.3944], ["N", 0.6667, 0.8333, 0.3944], ["N", 0.5, 0.0, 0.3944], ["N", 0.6667, 0.3333, 0.3944], ["N", 0.8333, 0.6667, 0.3944], ["N", 0.8333, 0.1667, 0.3944], ["Ga", 0.0, 0.5, 0.355], ["Ga", 0.1667, 0.8333, 0.355], ["Ga", 0.0, 0.0, 0.355], ["Ga", 0.1667, 0.3333, 0.355], ["Ga", 0.3333, 0.6667, 0.355], ["Ga", 0.3333, 0.1667, 0.355], ["Ga", 0.5, 0.5, 0.355], ["Ga", 0.6667, 0.8333, 0.355], ["Ga", 0.5, 0.0, 0.355], ["Ga", 0.6667, 0.3333, 0.355], ["Ga", 0.8333, 0.6667, 0.355], ["Ga", 0.8333, 0.1667, 0.355], ["N", 0.1667, 0.6667, 0.3422], ["N", 0.3333, 1.0, 0.3422], ["N", 0.1667, 0.1667, 0.3422], ["N", 0.3333, 0.5, 0.3422], ["N", 0.5, 0.8333, 0.3422], ["N", 0.5, 0.3333, 0.3422], ["N", 0.6667, 0.6667, 0.3422], ["N", 0.8333, 1.0, 0.3422], ["N", 0.6667, 0.1667, 0.3422], ["N", 0.8333, 0.5, 0.3422], ["N", 0.0, 0.8333, 0.3422], ["N", 1.0, 0.3333, 0.3422], ["H", 0.3333, 1.0, 0.3217], ["H", 0.1667, 0.1667, 0.3217], ["H", 0.3333, 0.5, 0.3217], ["H", 0.5, 0.8333, 0.3217], ["H", 0.6667, 0.6667, 0.3217], ["H", 0.6667, 0.1667, 0.3217], ["H", 0.8333, 0.5, 0.3217], ["H", 0.0, 0.8333, 0.3217], ["H", 1.0, 0.3333, 0.3217], ["Ga", 0.0032, 0.5, 0.0004], ["Ga", 0.1707, 0.8363, 0.9998], ["Ga", 0.9999, 0.9976, 0.0], ["Ga", 0.1671, 0.3301, 0.9968], ["Ga", 0.3354, 0.6652, 0.9985], ["Ga", 0.3381, 0.1637, 0.0008], ["Ga", 0.4988, 0.4983, 0.0088], ["Ga", 0.665, 0.8319, 0.9988], ["Ga", 0.4989, 0.9991, 0.0004], ["Ga", 0.6717, 0.3403, 0.0008], ["Ga", 0.8396, 0.6667, 0.9988], ["Ga", 0.834, 0.1694, 0.0015], ["N", 0.1702, 0.6682, 0.0127], ["N", 0.3346, 0.9989, 0.0142], ["N", 0.1686, 0.1657, 0.012], ["N", 0.3299, 0.4958, 0.0128], ["N", 0.5009, 0.8318, 0.0124], ["N", 0.5019, 0.3325, 0.0138], ["N", 0.6689, 0.6664, 0.0123], ["N", 0.8325, 0.9985, 0.0124], ["N", 0.6667, 0.1697, 0.0132], ["N", 0.8376, 0.5023, 0.0137], ["N", 0.0016, 0.8334, 0.0125], ["N", 0.0049, 0.333, 0.0125], ["Ga", 0.1672, 0.6673, 0.0518], ["Ga", 0.3332, 0.9992, 0.0527], ["Ga", 0.1667, 0.1669, 0.0515], ["Ga", 0.3297, 0.4994, 0.0528], ["Ga", 0.4999, 0.833, 0.0517], ["Ga", 0.5002, 0.3308, 0.0535], ["Ga", 0.6699, 0.6694, 0.0527], ["Ga", 0.8335, 0.9998, 0.0519], ["Ga", 0.6665, 0.1668, 0.0523], ["Ga", 0.8344, 0.5006, 0.0524], ["Ga", 0.0009, 0.8335, 0.0519], ["Ga", 0.0012, 0.3337, 0.0519], ["N", 0.0, 0.5, 0.065], ["N", 0.1667, 0.8333, 0.065], ["N", 0.0, 0.0, 0.065], ["N", 0.1667, 0.3333, 0.065], ["N", 0.3333, 0.6667, 0.065], ["N", 0.3333, 0.1667, 0.065], ["N", 0.5, 0.5, 0.065], ["N", 0.6667, 0.8333, 0.065], ["N", 0.5, 0.0, 0.065], ["N", 0.6667, 0.3333, 0.065], ["N", 0.8333, 0.6667, 0.065], ["N", 0.8333, 0.1667, 0.065], ["Ga", 0.0, 0.5, 0.1044], ["Ga", 0.1667, 0.8333, 0.1044], ["Ga", 0.0, 0.0, 0.1044], ["Ga", 0.1667, 0.3333, 0.1044], ["Ga", 0.3333, 0.6667, 0.1044], ["Ga", 0.3333, 0.1667, 0.1044], ["Ga", 0.5, 0.5, 0.1044], ["Ga", 0.6667, 0.8333, 0.1044], ["Ga", 0.5, 0.0, 0.1044], ["Ga", 0.6667, 0.3333, 0.1044], ["Ga", 0.8333, 0.6667, 0.1044], ["Ga", 0.8333, 0.1667, 0.1044], ["N", 0.1667, 0.6667, 0.1172], ["N", 0.3333, 1.0, 0.1172], ["N", 0.1667, 0.1667, 0.1172], ["N", 0.3333, 0.5, 0.1172], ["N", 0.5, 0.8333, 0.1172], ["N", 0.5, 0.3333, 0.1172], ["N", 0.6667, 0.6667, 0.1172], ["N", 0.8333, 1.0, 0.1172], ["N", 0.6667, 0.1667, 0.1172], ["N", 0.8333, 0.5, 0.1172], ["N", 0.0, 0.8333, 0.1172], ["N", 1.0, 0.3333, 0.1172], ["Ga", 0.1667, 0.6667, 0.1566], ["Ga", 0.3333, 1.0, 0.1566], ["Ga", 0.1667, 0.1667, 0.1566], ["Ga", 0.3333, 0.5, 0.1566], ["Ga", 0.5, 0.8333, 0.1566], ["Ga", 0.5, 0.3333, 0.1566], ["Ga", 0.6667, 0.6667, 0.1566], ["Ga", 0.8333, 1.0, 0.1566], ["Ga", 0.6667, 0.1667, 0.1566], ["Ga", 0.8333, 0.5, 0.1566], ["Ga", 0.0, 0.8333, 0.1566], ["Ga", 1.0, 0.3333, 0.1566], ["N", 0.0, 0.5, 0.1694], ["N", 0.1667, 0.8333, 0.1694], ["N", 0.0, 0.0, 0.1694], ["N", 0.1667, 0.3333, 0.1694], ["N", 0.3333, 0.6667, 0.1694], ["N", 0.3333, 0.1667, 0.1694], ["N", 0.5, 0.5, 0.1694], ["N", 0.6667, 0.8333, 0.1694], ["N", 0.5, 0.0, 0.1694], ["N", 0.6667, 0.3333, 0.1694], ["N", 0.8333, 0.6667, 0.1694], ["N", 0.8333, 0.1667, 0.1694], ["Ga", 0.0, 0.5, 0.2087], ["Ga", 0.1667, 0.8333, 0.2087], ["Ga", 0.0, 0.0, 0.2087], ["Ga", 0.1667, 0.3333, 0.2087], ["Ga", 0.3333, 0.6667, 0.2087], ["Ga", 0.3333, 0.1667, 0.2087], ["Ga", 0.5, 0.5, 0.2087], ["Ga", 0.6667, 0.8333, 0.2087], ["Ga", 0.5, 0.0, 0.2087], ["Ga", 0.6667, 0.3333, 0.2087], ["Ga", 0.8333, 0.6667, 0.2087], ["Ga", 0.8333, 0.1667, 0.2087], ["N", 0.1667, 0.6667, 0.2216], ["N", 0.3333, 1.0, 0.2216], ["N", 0.1667, 0.1667, 0.2216], ["N", 0.3333, 0.5, 0.2216], ["N", 0.5, 0.8333, 0.2216], ["N", 0.5, 0.3333, 0.2216], ["N", 0.6667, 0.6667, 0.2216], ["N", 0.8333, 1.0, 0.2216], ["N", 0.6667, 0.1667, 0.2216], ["N", 0.8333, 0.5, 0.2216], ["N", 0.0, 0.8333, 0.2216], ["N", 1.0, 0.3333, 0.2216], ["H", 0.3333, 1.0, 0.2421], ["H", 0.1667, 0.1667, 0.2421], ["H", 0.3333, 0.5, 0.2421], ["H", 0.5, 0.8333, 0.2421], ["H", 0.6667, 0.6667, 0.2421], ["H", 0.6667, 0.1667, 0.2421], ["H", 0.8333, 0.5, 0.2421], ["H", 0.0, 0.8333, 0.2421], ["H", 1.0, 0.3333, 0.2421], ["O", 0.5057, 0.1711, 0.6429], ["O", 0.3351, 0.0069, 0.6982], ["Sc", 0.1594, 0.6582, 0.6235], ["O", 0.5458, 0.0938, 0.9131], ["Sc", 0.8498, 0.5103, 0.9389], ["O", 0.6658, 0.0025, 0.6427], ["O", 0.677, 0.3602, 0.9636], ["Sc", 0.4545, 0.8615, 0.7882], ["O", 0.6587, 0.3298, 0.6002], ["O", 0.2902, 0.928, 0.808], ["Sr", 0.0065, 0.816, 0.9107], ["O", 0.8875, 0.1511, 0.7667], ["O", 0.0635, 0.6, 0.8128], ["O", 0.8125, 0.3077, 0.6498], ["Sc", 0.8231, 0.7134, 0.7283], ["O", 0.0534, 0.7464, 0.868], ["O", 0.8051, 0.0133, 0.6988], ["Sr", 0.1493, 0.9321, 0.7662], ["O", 0.3256, 0.6404, 0.9625], ["Sc", 0.0404, 0.6149, 0.7227], ["Sc", 0.7611, 0.0113, 0.7388], ["O", 0.108, 0.4897, 0.8679], ["O", 0.0366, 0.5934, 0.9161], ["Sr", 0.771, 0.8287, 0.7886], ["Sc", 0.6713, 0.8341, 0.6795], ["O", 0.666, 0.6852, 0.7039], ["Sc", 0.7245, 0.1504, 0.8932], ["O", 0.7728, 0.5848, 0.9106], ["O", 0.5062, 0.3599, 0.7158], ["Sc", 0.3463, 0.6812, 0.6735], ["O", 0.0068, 0.5051, 0.9637], ["O", 0.2899, 0.8135, 0.9148], ["O", 0.8278, 0.8441, 0.649], ["O", 0.0259, 0.7949, 0.7084], ["Sc", 0.4627, 0.4399, 0.6843], ["O", 0.8201, 0.166, 0.964], ["O", 0.7285, 0.224, 0.8584], ["Sc", 0.499, 0.8401, 0.6217], ["O", 0.603, 0.8606, 0.7624], ["O", 0.8037, 0.3211, 0.9169], ["Sc", 0.9943, 0.8313, 0.6246], ["O", 0.821, 0.6754, 0.6038], ["O", 0.1925, 0.6796, 0.6956], ["O", 0.8749, 0.8939, 0.746], ["Sc", 0.354, 0.9952, 0.934], ["O", 0.1155, 0.4683, 0.7418], ["Sc", 0.1968, 0.5498, 0.8298], ["O", 0.9836, 0.987, 0.6019], ["O", 0.3441, 0.6603, 0.7988], ["Sc", 0.0851, 0.2905, 0.7619], ["O", 0.9883, 0.1769, 0.6487], ["Sr", 0.4646, 0.0131, 0.8441], ["Sr", 0.0292, 0.0323, 0.6816], ["Sc", 0.4241, 0.9571, 0.7285], ["O", 0.9964, 0.0031, 0.9619], ["O", 0.8491, 0.082, 0.9111], ["O", 0.3382, 0.1697, 0.6017], ["Sc", 0.188, 0.6821, 0.9465], ["O", 0.1179, 0.3984, 0.7974], ["O", 0.8339, 0.6566, 0.9625], ["Sc", 0.1222, 0.7895, 0.8281], ["O", 0.676, 0.8265, 0.9616], ["O", 0.3581, 0.5349, 0.6949], ["O", 0.4957, 0.0044, 0.6008], ["Sc", 0.6591, 0.1884, 0.9472], ["O", 0.5011, 0.8371, 0.6984], ["O", 0.661, 0.8312, 0.6013], ["O", 0.1533, 0.5077, 0.6502], ["O", 0.1756, 0.2058, 0.7396], ["Sc", 0.1869, 0.6881, 0.8824], ["O", 0.1607, 0.9696, 0.6496], ["Sc", 0.9866, 0.3413, 0.6313], ["Sr", 0.8614, 0.4818, 0.8726], ["Sr", 0.6542, 0.3266, 0.7475], ["O", 0.3291, 0.8292, 0.6467], ["O", 0.2137, 0.0453, 0.9173], ["O", 0.1621, 0.8366, 0.6017], ["Sr", 0.6206, 0.6062, 0.9414], ["O", 0.0348, 0.6665, 0.7612], ["Sc", 0.3265, 0.0112, 0.6257], ["O", 0.0268, 0.6945, 0.648], ["Sc", 0.6479, 0.6614, 0.6243], ["O", 0.3192, 0.7884, 0.7541], ["Sc", 0.8775, 0.5924, 0.788], ["O", 0.502, 0.0189, 0.9642], ["O", 0.0215, 0.4896, 0.6013], ["Sc", 0.8479, 0.0172, 0.6253], ["O", 0.6325, 0.0992, 0.7306], ["Sr", 0.4603, 0.6569, 0.7353], ["O", 0.3329, 0.6877, 0.6008], ["O", 0.8428, 0.5041, 0.715], ["Sc", 0.3267, 0.1829, 0.7185], ["Sc", 0.176, 0.8377, 0.6779], ["O", 0.1895, 0.8463, 0.9628], ["O", 0.3814, 0.091, 0.7488], ["Sc", 0.1874, 0.1444, 0.9469], ["Sc", 0.6687, 0.1759, 0.6211], ["O", 0.5902, 0.4838, 0.6507], ["Sr", 0.8154, 0.2244, 0.8091], ["O", 0.2931, 0.7545, 0.8489], ["O", 0.8433, 0.178, 0.6015], ["Sr", 0.8158, 0.5156, 0.6664], ["O", 0.3507, 0.1613, 0.9642], ["O", 0.9591, 0.7856, 0.808], ["O", 0.7423, 0.618, 0.7645], ["O", 0.6036, 0.9873, 0.8134], ["Sc", 0.169, 0.5984, 0.7747], ["Sc", 0.5056, 0.3336, 0.6204], ["Sr", 0.1257, 0.3596, 0.6916], ["O", 0.5087, 0.5006, 0.6007], ["O", 0.7662, 0.3912, 0.7927], ["O", 0.5211, 0.7106, 0.6494], ["Sr", 0.6306, 0.1113, 0.6817], ["Sc", 0.8267, 0.0056, 0.9473], ["O", 0.1695, 0.3105, 0.9597], ["Sr", 0.0321, 0.3551, 0.9266], ["O", 0.2763, 0.2588, 0.6843]]}, "structure_after_r2scan": {"lattice_angstrom": [[9.567, 5.524, 0.0], [-9.567, 5.524, 0.0], [0.0, 0.0, 49.767]], "sites_fractional": [["Ga", 0.0016, 0.5028, 0.5646], ["Ga", 0.1654, 0.8359, 0.5642], ["Ga", 0.996, 0.9988, 0.5647], ["Ga", 0.166, 0.3352, 0.5571], ["Ga", 0.3321, 0.6726, 0.5649], ["Ga", 0.3339, 0.1689, 0.5647], ["Ga", 0.5012, 0.5034, 0.5641], ["Ga", 0.6649, 0.835, 0.5642], ["Ga", 0.4978, 0.0022, 0.5639], ["Ga", 0.6662, 0.3368, 0.5633], ["Ga", 0.8298, 0.6684, 0.5663], ["Ga", 0.8321, 0.1687, 0.5638], ["N", 0.1659, 0.6696, 0.5508], ["N", 0.3319, 0.0025, 0.551], ["N", 0.1653, 0.1666, 0.5513], ["N", 0.3332, 0.5045, 0.5514], ["N", 0.4996, 0.8363, 0.5509], ["N", 0.4981, 0.3357, 0.5506], ["N", 0.6663, 0.6696, 0.551], ["N", 0.8317, 0.0022, 0.5511], ["N", 0.666, 0.1688, 0.5509], ["N", 0.8349, 0.5042, 0.5519], ["N", 0.9973, 0.8334, 0.5514], ["N", 0.9985, 0.3345, 0.5503], ["Ga", 0.1667, 0.6675, 0.5121], ["Ga", 0.3332, 0.9999, 0.512], ["Ga", 0.1665, 0.1644, 0.5114], ["Ga", 0.3356, 0.5029, 0.5114], ["Ga", 0.5004, 0.8341, 0.512], ["Ga", 0.4997, 0.3335, 0.5118], ["Ga", 0.6677, 0.6676, 0.5121], ["Ga", 0.8328, 0.9999, 0.5121], ["Ga", 0.6661, 0.1666, 0.5119], ["Ga", 0.8338, 0.5015, 0.5124], ["Ga", 0.9992, 0.8324, 0.5124], ["Ga", 0.9979, 0.3335, 0.5109], ["N", 0.0, 0.5, 0.4987], ["N", 0.1667, 0.8333, 0.4987], ["N", 0.0, 0.0, 0.4987], ["N", 0.1667, 0.3333, 0.4987], ["N", 0.3333, 0.6667, 0.4987], ["N", 0.3333, 0.1667, 0.4987], ["N", 0.5, 0.5, 0.4987], ["N", 0.6667, 0.8333, 0.4987], ["N", 0.5, 0.0, 0.4987], ["N", 0.6667, 0.3333, 0.4987], ["N", 0.8333, 0.6667, 0.4987], ["N", 0.8333, 0.1667, 0.4987], ["Ga", 0.0, 0.5, 0.4594], ["Ga", 0.1667, 0.8333, 0.4594], ["Ga", 0.0, 0.0, 0.4594], ["Ga", 0.1667, 0.3333, 0.4594], ["Ga", 0.3333, 0.6667, 0.4594], ["Ga", 0.3333, 0.1667, 0.4594], ["Ga", 0.5, 0.5, 0.4594], ["Ga", 0.6667, 0.8333, 0.4594], ["Ga", 0.5, 0.0, 0.4594], ["Ga", 0.6667, 0.3333, 0.4594], ["Ga", 0.8333, 0.6667, 0.4594], ["Ga", 0.8333, 0.1667, 0.4594], ["N", 0.1667, 0.6667, 0.4465], ["N", 0.3333, 1.0, 0.4465], ["N", 0.1667, 0.1667, 0.4465], ["N", 0.3333, 0.5, 0.4465], ["N", 0.5, 0.8333, 0.4465], ["N", 0.5, 0.3333, 0.4465], ["N", 0.6667, 0.6667, 0.4465], ["N", 0.8333, 1.0, 0.4465], ["N", 0.6667, 0.1667, 0.4465], ["N", 0.8333, 0.5, 0.4465], ["N", 0.0, 0.8333, 0.4465], ["N", 1.0, 0.3333, 0.4465], ["Ga", 0.1667, 0.6667, 0.4072], ["Ga", 0.3333, 1.0, 0.4072], ["Ga", 0.1667, 0.1667, 0.4072], ["Ga", 0.3333, 0.5, 0.4072], ["Ga", 0.5, 0.8333, 0.4072], ["Ga", 0.5, 0.3333, 0.4072], ["Ga", 0.6667, 0.6667, 0.4072], ["Ga", 0.8333, 1.0, 0.4072], ["Ga", 0.6667, 0.1667, 0.4072], ["Ga", 0.8333, 0.5, 0.4072], ["Ga", 0.0, 0.8333, 0.4072], ["Ga", 1.0, 0.3333, 0.4072], ["N", 0.0, 0.5, 0.3944], ["N", 0.1667, 0.8333, 0.3944], ["N", 0.0, 0.0, 0.3944], ["N", 0.1667, 0.3333, 0.3944], ["N", 0.3333, 0.6667, 0.3944], ["N", 0.3333, 0.1667, 0.3944], ["N", 0.5, 0.5, 0.3944], ["N", 0.6667, 0.8333, 0.3944], ["N", 0.5, 0.0, 0.3944], ["N", 0.6667, 0.3333, 0.3944], ["N", 0.8333, 0.6667, 0.3944], ["N", 0.8333, 0.1667, 0.3944], ["Ga", 0.0, 0.5, 0.355], ["Ga", 0.1667, 0.8333, 0.355], ["Ga", 0.0, 0.0, 0.355], ["Ga", 0.1667, 0.3333, 0.355], ["Ga", 0.3333, 0.6667, 0.355], ["Ga", 0.3333, 0.1667, 0.355], ["Ga", 0.5, 0.5, 0.355], ["Ga", 0.6667, 0.8333, 0.355], ["Ga", 0.5, 0.0, 0.355], ["Ga", 0.6667, 0.3333, 0.355], ["Ga", 0.8333, 0.6667, 0.355], ["Ga", 0.8333, 0.1667, 0.355], ["N", 0.1667, 0.6667, 0.3422], ["N", 0.3333, 1.0, 0.3422], ["N", 0.1667, 0.1667, 0.3422], ["N", 0.3333, 0.5, 0.3422], ["N", 0.5, 0.8333, 0.3422], ["N", 0.5, 0.3333, 0.3422], ["N", 0.6667, 0.6667, 0.3422], ["N", 0.8333, 1.0, 0.3422], ["N", 0.6667, 0.1667, 0.3422], ["N", 0.8333, 0.5, 0.3422], ["N", 0.0, 0.8333, 0.3422], ["N", 1.0, 0.3333, 0.3422], ["H", 0.3333, 1.0, 0.3217], ["H", 0.1667, 0.1667, 0.3217], ["H", 0.3333, 0.5, 0.3217], ["H", 0.5, 0.8333, 0.3217], ["H", 0.6667, 0.6667, 0.3217], ["H", 0.6667, 0.1667, 0.3217], ["H", 0.8333, 0.5, 0.3217], ["H", 0.0, 0.8333, 0.3217], ["H", 1.0, 0.3333, 0.3217], ["Ga", 0.0022, 0.5004, 1.0], ["Ga", 0.1696, 0.8361, 0.9992], ["Ga", 0.9983, 0.9975, 0.9995], ["Ga", 0.1669, 0.3308, 0.9965], ["Ga", 0.334, 0.6654, 0.9979], ["Ga", 0.3373, 0.1632, 0.0006], ["Ga", 0.4981, 0.4982, 0.0087], ["Ga", 0.6636, 0.8316, 0.9986], ["Ga", 0.498, 0.9989, 0.9998], ["Ga", 0.671, 0.3402, 0.0005], ["Ga", 0.8387, 0.6666, 0.9985], ["Ga", 0.8332, 0.1697, 0.001], ["N", 0.1692, 0.6684, 0.0125], ["N", 0.3339, 0.9984, 0.0139], ["N", 0.1677, 0.1655, 0.0118], ["N", 0.3296, 0.4965, 0.0126], ["N", 0.4998, 0.8318, 0.0122], ["N", 0.5012, 0.3324, 0.0137], ["N", 0.6683, 0.6666, 0.0123], ["N", 0.8317, 0.9989, 0.0122], ["N", 0.6661, 0.1695, 0.013], ["N", 0.8369, 0.5024, 0.0135], ["N", 0.001, 0.8339, 0.0123], ["N", 0.0042, 0.3332, 0.0123], ["Ga", 0.167, 0.6674, 0.0515], ["Ga", 0.3331, 0.9989, 0.0524], ["Ga", 0.1664, 0.1668, 0.0513], ["Ga", 0.3293, 0.4995, 0.0525], ["Ga", 0.4996, 0.8331, 0.0515], ["Ga", 0.5002, 0.3307, 0.0533], ["Ga", 0.6699, 0.6696, 0.0526], ["Ga", 0.8334, 0.0, 0.0517], ["Ga", 0.6663, 0.1666, 0.052], ["Ga", 0.8344, 0.5007, 0.0521], ["Ga", 0.0009, 0.8337, 0.0516], ["Ga", 0.001, 0.3337, 0.0516], ["N", 0.0, 0.5, 0.065], ["N", 0.1667, 0.8333, 0.065], ["N", 0.0, 0.0, 0.065], ["N", 0.1667, 0.3333, 0.065], ["N", 0.3333, 0.6667, 0.065], ["N", 0.3333, 0.1667, 0.065], ["N", 0.5, 0.5, 0.065], ["N", 0.6667, 0.8333, 0.065], ["N", 0.5, 0.0, 0.065], ["N", 0.6667, 0.3333, 0.065], ["N", 0.8333, 0.6667, 0.065], ["N", 0.8333, 0.1667, 0.065], ["Ga", 0.0, 0.5, 0.1044], ["Ga", 0.1667, 0.8333, 0.1044], ["Ga", 0.0, 0.0, 0.1044], ["Ga", 0.1667, 0.3333, 0.1044], ["Ga", 0.3333, 0.6667, 0.1044], ["Ga", 0.3333, 0.1667, 0.1044], ["Ga", 0.5, 0.5, 0.1044], ["Ga", 0.6667, 0.8333, 0.1044], ["Ga", 0.5, 0.0, 0.1044], ["Ga", 0.6667, 0.3333, 0.1044], ["Ga", 0.8333, 0.6667, 0.1044], ["Ga", 0.8333, 0.1667, 0.1044], ["N", 0.1667, 0.6667, 0.1172], ["N", 0.3333, 1.0, 0.1172], ["N", 0.1667, 0.1667, 0.1172], ["N", 0.3333, 0.5, 0.1172], ["N", 0.5, 0.8333, 0.1172], ["N", 0.5, 0.3333, 0.1172], ["N", 0.6667, 0.6667, 0.1172], ["N", 0.8333, 1.0, 0.1172], ["N", 0.6667, 0.1667, 0.1172], ["N", 0.8333, 0.5, 0.1172], ["N", 0.0, 0.8333, 0.1172], ["N", 1.0, 0.3333, 0.1172], ["Ga", 0.1667, 0.6667, 0.1566], ["Ga", 0.3333, 1.0, 0.1566], ["Ga", 0.1667, 0.1667, 0.1566], ["Ga", 0.3333, 0.5, 0.1566], ["Ga", 0.5, 0.8333, 0.1566], ["Ga", 0.5, 0.3333, 0.1566], ["Ga", 0.6667, 0.6667, 0.1566], ["Ga", 0.8333, 1.0, 0.1566], ["Ga", 0.6667, 0.1667, 0.1566], ["Ga", 0.8333, 0.5, 0.1566], ["Ga", 0.0, 0.8333, 0.1566], ["Ga", 1.0, 0.3333, 0.1566], ["N", 0.0, 0.5, 0.1694], ["N", 0.1667, 0.8333, 0.1694], ["N", 0.0, 0.0, 0.1694], ["N", 0.1667, 0.3333, 0.1694], ["N", 0.3333, 0.6667, 0.1694], ["N", 0.3333, 0.1667, 0.1694], ["N", 0.5, 0.5, 0.1694], ["N", 0.6667, 0.8333, 0.1694], ["N", 0.5, 0.0, 0.1694], ["N", 0.6667, 0.3333, 0.1694], ["N", 0.8333, 0.6667, 0.1694], ["N", 0.8333, 0.1667, 0.1694], ["Ga", 0.0, 0.5, 0.2087], ["Ga", 0.1667, 0.8333, 0.2087], ["Ga", 0.0, 0.0, 0.2087], ["Ga", 0.1667, 0.3333, 0.2087], ["Ga", 0.3333, 0.6667, 0.2087], ["Ga", 0.3333, 0.1667, 0.2087], ["Ga", 0.5, 0.5, 0.2087], ["Ga", 0.6667, 0.8333, 0.2087], ["Ga", 0.5, 0.0, 0.2087], ["Ga", 0.6667, 0.3333, 0.2087], ["Ga", 0.8333, 0.6667, 0.2087], ["Ga", 0.8333, 0.1667, 0.2087], ["N", 0.1667, 0.6667, 0.2216], ["N", 0.3333, 1.0, 0.2216], ["N", 0.1667, 0.1667, 0.2216], ["N", 0.3333, 0.5, 0.2216], ["N", 0.5, 0.8333, 0.2216], ["N", 0.5, 0.3333, 0.2216], ["N", 0.6667, 0.6667, 0.2216], ["N", 0.8333, 1.0, 0.2216], ["N", 0.6667, 0.1667, 0.2216], ["N", 0.8333, 0.5, 0.2216], ["N", 0.0, 0.8333, 0.2216], ["N", 1.0, 0.3333, 0.2216], ["H", 0.3333, 1.0, 0.2421], ["H", 0.1667, 0.1667, 0.2421], ["H", 0.3333, 0.5, 0.2421], ["H", 0.5, 0.8333, 0.2421], ["H", 0.6667, 0.6667, 0.2421], ["H", 0.6667, 0.1667, 0.2421], ["H", 0.8333, 0.5, 0.2421], ["H", 0.0, 0.8333, 0.2421], ["H", 1.0, 0.3333, 0.2421], ["O", 0.5034, 0.1779, 0.6433], ["O", 0.2682, 0.0001, 0.7043], ["Sc", 0.1625, 0.6612, 0.6243], ["O", 0.5383, 0.0973, 0.9129], ["Sc", 0.8455, 0.5096, 0.9386], ["O", 0.6703, 0.0128, 0.6441], ["O", 0.6742, 0.3587, 0.9635], ["Sc", 0.4822, 0.8634, 0.7835], ["O", 0.6552, 0.3308, 0.5998], ["O", 0.253, 0.9702, 0.8127], ["Sr", 0.0024, 0.8162, 0.9117], ["O", 0.8889, 0.1573, 0.7681], ["O", 0.0714, 0.6302, 0.8063], ["O", 0.8168, 0.3255, 0.6476], ["Sc", 0.8487, 0.7546, 0.7299], ["O", 0.0391, 0.748, 0.8687], ["O", 0.8233, 0.0431, 0.6996], ["Sr", 0.1776, 0.978, 0.767], ["O", 0.3234, 0.6414, 0.962], ["Sc", 0.0155, 0.5942, 0.7207], ["Sc", 0.7657, 0.0264, 0.739], ["O", 0.0932, 0.5035, 0.8636], ["O", 0.0306, 0.5914, 0.9155], ["Sr", 0.8103, 0.8796, 0.7897], ["Sc", 0.6813, 0.8624, 0.6794], ["O", 0.6902, 0.7342, 0.7063], ["Sc", 0.7129, 0.1515, 0.892], ["O", 0.7655, 0.5828, 0.9107], ["O", 0.5072, 0.4004, 0.7158], ["Sc", 0.362, 0.7149, 0.6777], ["O", 0.004, 0.5047, 0.9634], ["O", 0.284, 0.8142, 0.9141], ["O", 0.8257, 0.852, 0.648], ["O", 0.9729, 0.7378, 0.7005], ["Sc", 0.4527, 0.457, 0.6825], ["O", 0.819, 0.1669, 0.9636], ["O", 0.7171, 0.2293, 0.8579], ["Sc", 0.4985, 0.847, 0.6233], ["O", 0.6219, 0.8532, 0.7606], ["O", 0.7966, 0.3207, 0.9166], ["Sc", 0.9934, 0.8354, 0.6237], ["O", 0.8179, 0.6813, 0.6032], ["O", 0.1881, 0.6842, 0.6973], ["O", 0.9282, 0.9329, 0.7476], ["Sc", 0.3501, 0.9951, 0.9336], ["O", 0.1091, 0.4893, 0.7445], ["Sc", 0.1847, 0.5591, 0.8257], ["O", 0.9824, 0.9911, 0.601], ["O", 0.3373, 0.6654, 0.7939], ["Sc", 0.0846, 0.3146, 0.766], ["O", 0.9867, 0.1821, 0.6469], ["Sr", 0.4499, 0.0243, 0.8397], ["Sr", 0.0464, 0.059, 0.6792], ["Sc", 0.4217, 0.9822, 0.7261], ["O", 0.9923, 0.0044, 0.9616], ["O", 0.834, 0.0788, 0.9108], ["O", 0.3392, 0.1738, 0.6015], ["Sc", 0.185, 0.6816, 0.9453], ["O", 0.0953, 0.3829, 0.8036], ["O", 0.8304, 0.6569, 0.9622], ["Sc", 0.1048, 0.8018, 0.8289], ["O", 0.6728, 0.8255, 0.9615], ["O", 0.3698, 0.5631, 0.6984], ["O", 0.4964, 0.0086, 0.6012], ["Sc", 0.6555, 0.1879, 0.9466], ["O", 0.5096, 0.8825, 0.6964], ["O", 0.6575, 0.8371, 0.6015], ["O", 0.1497, 0.5112, 0.6503], ["O", 0.2021, 0.2525, 0.7459], ["Sc", 0.1799, 0.6947, 0.8802], ["O", 0.1574, 0.972, 0.649], ["Sc", 0.9889, 0.349, 0.6307], ["Sr", 0.8531, 0.4871, 0.8725], ["Sr", 0.6534, 0.3334, 0.7468], ["O", 0.3257, 0.8343, 0.6472], ["O", 0.2088, 0.0473, 0.9172], ["O", 0.1627, 0.8417, 0.6013], ["Sr", 0.6155, 0.6058, 0.941], ["O", 0.0201, 0.6931, 0.7553], ["Sc", 0.3262, 0.015, 0.6263], ["O", 0.024, 0.6967, 0.6462], ["Sc", 0.6475, 0.6689, 0.6251], ["O", 0.3296, 0.8482, 0.7572], ["Sc", 0.8731, 0.6091, 0.786], ["O", 0.5, 0.0163, 0.9636], ["O", 0.031, 0.4951, 0.6003], ["Sc", 0.8464, 0.0225, 0.6242], ["O", 0.6346, 0.1041, 0.7326], ["Sr", 0.5043, 0.6213, 0.7397], ["O", 0.3377, 0.6968, 0.601], ["O", 0.8423, 0.4308, 0.7098], ["Sc", 0.3259, 0.2174, 0.721], ["Sc", 0.1537, 0.8302, 0.6781], ["O", 0.1843, 0.8442, 0.9622], ["O", 0.409, 0.1379, 0.7468], ["Sc", 0.185, 0.1444, 0.9471], ["Sc", 0.6669, 0.1809, 0.6225], ["O", 0.5875, 0.4922, 0.6505], ["Sr", 0.8164, 0.2415, 0.8095], ["O", 0.2807, 0.7708, 0.8464], ["O", 0.8379, 0.1806, 0.6009], ["Sr", 0.8151, 0.5307, 0.6675], ["O", 0.348, 0.1595, 0.964], ["O", 0.9278, 0.7739, 0.811], ["O", 0.7375, 0.6377, 0.7617], ["O", 0.5995, 0.999, 0.8102], ["Sc", 0.1787, 0.6536, 0.7705], ["Sc", 0.5054, 0.3383, 0.6206], ["Sr", 0.1289, 0.3974, 0.6948], ["O", 0.5091, 0.5061, 0.6006], ["O", 0.77, 0.4079, 0.7904], ["O", 0.5232, 0.7209, 0.6515], ["Sr", 0.7003, 0.1653, 0.6851], ["Sc", 0.8206, 0.0041, 0.9467], ["O", 0.1697, 0.3125, 0.9595], ["Sr", 0.0215, 0.3507, 0.9274], ["O", 0.2689, 0.2811, 0.6855]]}, "definitions": "The barrier for holes is the channel's valence edge less the insulator's, and that for electrons is the insulator's conduction edge less the channel's. By our own rule, the glass's valence edge passes over one filled level for every 20 anions, which in oxides usually puts it 0.2 to 0.7 eV under the highest, and with nitrogen can put it further. Its conduction edge passes over up to as many empty levels that are spread over fewer than ten atoms.", "run_times": ["r²SCAN and HSE06 on the channel's crystal (4 atoms): 11 s on 16 vCPUs (Intel Xeon).", "melt, quench and vibrations of the glass with PET-MAD, 6 runs (101 atoms): 1,914 to 1,982 s each on 4 vCPUs (AMD EPYC).", "r²SCAN relaxation of the glass in the DFT code, 6 runs (101 atoms): 205 to 1,225 s each on 16 vCPUs (Intel Xeon).", "levels of the glass in the DFT code, once with HSE06 and twice with dielectric-dependent PBE0, 6 runs (101 atoms): 352 to 1,289 s each on 16 vCPUs (Intel Xeon).", "melt and quench of the insulator on the channel with PET-MAD, 10 runs (285 atoms): 1,134 to 2,320 s each on 16 vCPUs (AMD EPYC).", "r²SCAN relaxation of the stack in the DFT code, 10 runs (375 atoms): 450 to 1,058 s each on 16 vCPUs (Intel Xeon)."]}